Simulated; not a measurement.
{"property": "charge levels of a point defect", "host": "SiGe, ordered as zinc blende (the real alloy is random)", "formula": "SiGe", "space_group": "F-43m", "defect": "Sb on a site of Si", "symbol": "Sb_Si", "method": "The defects' values and the gaps are calculated by DFT, and not measured. The main ones are the hybrid HSE06's, with r²SCAN's beside them where those were obtained. The program is the DFT code, a plane-wave PAW code, at 420 eV, with one mean-value k-point in each supercell. In every functional the cell is held at r²SCAN's lattice, and the host's sites and the distances between them are r²SCAN's. At each charge r²SCAN relaxed many starts in the small cell (sites, bonds made or broken, spins and random moves), and the best of those in the main cell. HSE06 then relaxed the best few at the charges that might be stable, with further starts where a carrier might settle on one atom. In the main cell the lowest states' energies add r²SCAN's change from that k-point to a 2×2×2 mesh. Charged cells have Kumagai and Oba's correction (Phys. Rev. B 89, 195205), by our own code, with the static permittivity. Band edges are the perfect crystal's in the same functional, a hybrid's from a coarse mesh plus r²SCAN's change to a fine one, and they aren't shifted to the measured gap. As a check of the size, r²SCAN's lowest structures were relaxed again in the large cell. There is no spin–orbit coupling, dispersion term or vibrational energy. Each run's spin is collinear and fixed. Open shells with no net spin were tried only on dangling bonds in a covalent crystal, or where some moments had turned over by themselves. Holes on separate anions were mostly tried only with parallel spins, so their net spin is undecided.", "known_error": "Against 60 measured levels of pairs, most of them in Si and none a deep one in an oxide, this method's HSE06 missed by 0.09 eV on average and by at most 0.42, so close levels or spins may be in the wrong order, and 14 of the 60 came out metastable or at or beyond a band's edge. Against 18 measured binding energies HSE06 missed by 0.21 eV on average and by at most 0.74, nearly always binding too strongly. Other functionals' values weren't checked against measurements. Levels in wide-gap oxides and nitrides are probably less sure, since they move with the share of exact exchange. The large cell moved about 95% of r²SCAN's levels and bindings by 0.09 eV or less, though it tends to move a layered host's further. Searching 61 defects again, with three times the random moves, found a lower state in HSE06 for 5 of them, by 0.2 to 0.5 eV, and at 7 of 183 stable charges.", "definitions": "Each charge has the lowest sites, shape and spin that were found for it, so a level may join states on unlike sites. Levels are thermodynamic. Stable charges, structures and unlabelled values are HSE06's. A level at or just beyond an edge is of a localised state, and may lie inside the real gap, above all where HSE06's is too narrow. Another functional's values are for the same charges, from its own valence band, and may lie outside its own gap. They're left out where no such state was obtained in it, or its lowest isn't counted. A state isn't counted if a carrier has over 30% of its weight spread on the far half of the atoms, so shallow, hydrogen-like levels are missing, and such a donor or acceptor shows as charged across the gap. Nor is one in which the host breaks down at an extreme charge, by joining its anions with more holes than the parts bring or by further atoms leaving their sites, though most that have a milder charge's shape do count, as do most pairs with v_O at +2. Such states weren't searched in full. A state's energy is its cell's less the perfect cell's, with its electrons exchanged at the valence band's top and no reservoir for its atoms. Its nearest atoms are in Å from its middle. An atom's moment is the spin in its share of the cell, which can be a neighbour's dangling bond's. A small v is a vacancy.", "notes_with_values_in_HSE06_unless_they_name_another_method": [], "band_gap_eV": {"HSE06": 1.1, "r2SCAN": 0.77}, "stable_charges_in_HSE06": [1], "charge_transition_levels": [], "states": [{"method": "HSE06, with r²SCAN's change to the finer mesh in its energy", "charge": 1, "stable_for_fermi_levels_eV": [0.0, 1.1], "net_spin_μB": 0, "structure": "One Sb lies on a 4-fold site of Si, with 4 Ge at 2.61 Å.", "energy_eV": {"HSE06": -5852.316}, "of_which_Kumagai_Oba_correction_eV": 0.138, "nearest_atoms": ["Sb 0.00 0.00 0.00", "Ge -1.51 1.51 1.50", "Ge -1.51 -1.50 -1.51", "Ge 1.50 1.51 -1.51", "Ge 1.51 -1.51 1.51"]}], "search": {"charges_tried": [-1, 0, 1, 2, 3], "r2SCAN_relaxations_in_the_small_cell": 147, "r2SCAN_relaxations_in_the_main_cell": 7, "HSE06_relaxations": 1}, "host_crystal": {"lattice": "relaxed in r²SCAN", "primitive_cell_Å": ["2.7725 -2.7725 0.0000", "-2.7725 0.0000 -2.7724", "2.7725 2.7725 0.0000"], "atoms_Å": ["Ge 2.7725 2.7725 0.0000", "Si 1.3863 -1.3863 -1.3862"], "static_permittivity_in_r2SCAN_xx_yy_zz": [13.0, 13.0, 13.0], "supercells": {"small": {"atoms": 64, "nearest_image_Å": 11.1}, "main": {"atoms": 216, "nearest_image_Å": 16.6, "matrix": [[3, 6, 3], [3, 0, 3], [3, 0, -3]], "k_point": [0.23, -0.23, -0.25]}, "large": {"atoms": 512, "nearest_image_Å": 22.2}}}, "run_times": ["search of many r²SCAN relaxations, four at a time, in the small cell, 5 runs (64 atoms): 398 to 999 s each on 16 vCPUs (AMD EPYC).", "r²SCAN relaxation, in the main cell, 8 runs: 5 to 7 s each on one H100.", "HSE06 band edges, in the primitive cell (2 atoms): 12 s on 32 vCPUs (AMD EPYC).", "r²SCAN band edges, in the primitive cell, 2 runs (2 atoms): 7 to 19 s each on 32 vCPUs (AMD EPYC).", "HSE06 relaxation, in the main cell, 2 runs: 10 to 12 s each on one H100.", "r²SCAN single point, in the main cell on 2×2×2 k-points, 3 runs: 7 to 8 s each on one H100.", "r²SCAN single point, in the main cell: 4 s on one H100.", "r²SCAN relaxation, in the large cell, 2 runs: 13 to 14 s each on one H100."]}